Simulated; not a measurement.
{"formula": "Hf0.75Zr0.25O2", "space_group": "Pbca", "property": "random alloy", "of": {"alloy": "Hf1-xZrxO2", "x": 0.25}, "method": {"name": "r²SCAN on a special quasirandom cell of 120 atoms, at 0 K and without the entropy of mixing; the gap is HSE06's without spin–orbit coupling, self-consistent on one k-point, plus what a dense mesh adds in the end members, and with degenerate band edges averaged", "program": "The DFT code, and icet 4.0 for the arrangement", "known_error": "In our tests on crystals other than halides to which it gave 4 to 6 eV, HSE06 missed 14 measured band gaps by 0.4 eV on average, nearly always too narrow, and 28 edges of absorption by as much, either way; in 15 alloys, mostly of tetrahedral semiconductors, its bowing was 0.2 eV off on average."}, "notes": ["A point with no name holds a band edge of an end member, and in the alloy may lie on a valley's slope.", "The distances are means over each shared site's 7 nearest atoms.", "The formation energy is relative to hcp Hf, ω-Zr (lower in r²SCAN than its usual form) and O₂ molecules.", "Our list of phases has no other structure of this formula, so none was compared.", "Coordinates of k are in the reciprocal axes of the conventional cell."], "structure": {"cell": {"a": 5.072, "b": 10.032, "c": 5.24}, "sites": [[{"Hf": 0.75, "Zr": 0.25}, "8c", 0.2457, 0.1155, 0.0349], ["O", "8c", 0.0023, 0.0227, 0.7386], ["O", "8c", 0.1276, 0.7102, 0.3742]], "relaxed_in": "r²SCAN", "starting_structure": "one between the relaxed HfO2 and ZrO2, both begun in the structure of HfO2, which is a measured one from the Crystallography Open Database"}, "values": {"band_gap_eV": 5.72, "band_gap_with_spin_orbit_eV": 5.71, "gap_type": "indirect", "valence_top_at": "Γ", "conduction_bottom_at": "near k = (0.36, 0, 0.19)", "least_direct_gap_eV": 5.92, "gaps_to_the_conduction_edge_at_other_points_eV": {"near k = (0.37, 0, 0)": 5.74}, "bowing_at_this_x_eV": 0.55, "end_members_gaps_in_this_structure_eV": {"HfO2": 5.97, "ZrO2": 5.38}, "mixing_energy_meV_per_atom": 0.3, "interaction_parameter_eV_per_shared_site": 0.005, "formation_energy_eV_per_atom": -3.772, "density_g_per_cm3": 9.4, "volume_Å3_per_atom": 11.11, "volume_above_vegards_law_percent": 0.0, "mean_nearest_neighbour_distances_Å": {"Hf–O": 2.15, "Zr–O": 2.16}}, "ground_state": {"method": "r²SCAN", "program": "dft", "energy_above_hull_meV_per_atom": 15}, "notes_on_the_results": {"notes": ["Among measured and predicted phases the hull is of HfO2 (P2_1/c) and ZrO2 (P2_1/c), and lies 15 meV per atom below the end members in this structure, from which the mixing energy is taken.", "The structure is the supercell's average, in HfO2's symmetry, and the atoms lie up to 0.02 Å from its sites. A learned potential took the relaxation's first steps, and DFT finished it."]}, "run_times": {"this_property": ["r²SCAN single point, 7 runs (24 atoms): from 9 s (24 k-points) to 52 s (144 k-points) on 4 vCPUs, summing to 2.7 min.", "r²SCAN relaxation (24 atoms, 48 k-points, 5 steps): 20 s on 4 vCPUs (Intel Xeon 6975P-C).", "r²SCAN relaxation, 2 runs (5 steps): 6 s (24 atoms, 48 k-points) and 2.1 min (120 atoms, 2×2×2 k-mesh) on 16 vCPUs (AMD EPYC).", "r²SCAN single point with band energies, 5 runs (24 atoms): from 7 s (5 k-points, bands at 3 k-points) to 40 s (48 k-points, bands at 76 k-points) on 4 vCPUs, summing to 79 s.", "r²SCAN single point with band energies, 3 runs: from 11 s (24 atoms, 48 k-points, bands at 38 k-points) to 44 s (120 atoms, 1 k-point, bands at 4 k-points) on 16 vCPUs, summing to 66 s.", "r²SCAN+SOC single point with band energies (24 atoms, 24 k-points, bands at 15 k-points): 31 s on 16 vCPUs (AMD EPYC).", "r²SCAN+SOC single point with band energies, 2 runs (24 atoms, 5 k-points, bands at 3 k-points): 19 to 22 s each on 4 vCPUs (AMD EPYC).", "The learned potential PET-MAD, first guess at the structure, which DFT may not use (24 atoms): 18 s on 4 vCPUs (AMD EPYC).", "The learned potential PET-MAD, relaxations of the shaken end members, with the choice of their supercell (120 atoms): 36 s on 4 vCPUs (AMD EPYC).", "HSE06 single point with band energies, 4 runs (24 atoms, bands at 3 k-points): from 23 s (18 k-points) to 45 s (5 k-points) on 16 vCPUs (AMD EPYC), summing to 2.1 min.", "icet and the learned potential PET-MAD, search for a special quasirandom structure, and its relaxation to start DFT from (120 atoms): 40 s on 4 vCPUs (AMD EPYC).", "HSE06 single point with unfolded bands (120 atoms, 1 k-point, bands at 3 k-points): 53 min on 16 vCPUs (AMD EPYC).", "Together these used 16 vCPU-hours.", "Of these, the runs added for a random alloy's supercell (methods run: r²SCAN, a learned potential, HSE06, r²SCAN+SOC) used 16 vCPU-hours.", "A calculation may also rest on runs that weren't added for it.", "Its runs, timed or not, include those on its pure end members."]}}